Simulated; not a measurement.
{"formula": "Co7Pt", "space_group": "Fm-3m", "property": "magnetic moments under pressure", "method": {"name": "r²SCAN, from cells of slightly less and more volume with the shape and atoms relaxed, at 0 K", "program": "dft", "known_error": "In our tests of r²SCAN on three strongly magnetic metals, the net moment's fall with pressure was within 12% of the measured one in two of them, but three times too small in YFe₂, and in 29 crystals whose d ln m/d ln V was 1 or more, another meta-GGA found no magnetic order in half, and typically differed by a factor of two in the rest."}, "notes": ["The values leave out spin–orbit coupling.", "The remaining notes are on the crystal's structure and ground state.", "r²SCAN puts the magnetic metals Cr, Fe and Co too low in energy beside many of their compounds, so one that has been made can seem unstable, most of all where that element is among its competing phases.", "r²SCAN can give a metal moments that are too large, or that the real one lacks, and can choose the wrong order."], "structure": {"cell": {"a": 7.182}, "sites": [["Co", "4a", 0, 0, 0], ["Co", "24d", 0, 0.25, 0.25], ["Pt", "4b", 0.5, 0.5, 0.5]], "relaxed_in": "r²SCAN", "starting_structure": "a calculated one from the Alexandria database"}, "values": {"log_moment_slope_with_log_volume": 0.39, "hydrostatic_bulk_modulus_GPa": 209}, "ground_state": {"method": "r²SCAN", "program": "dft", "energy_above_hull_meV_per_atom": 49, "magnetic_order": "ferromagnetic"}, "notes_on_the_results": {"notes": ["With 2% less and more volume (steps of 0.02 in ln V), and the shape and atoms relaxed, in the same magnetic order, the pressure changes by +4.36 and −4.02 GPa, which is a bulk modulus of 209 GPa.", "The integral of the spin density's size, which is 1.95 μB per atom, changes by −0.83% when squeezed and by +0.72% when stretched, so d ln m/d ln V is 0.39. The net moment changes by −0.109 and +0.086 μB per formula unit."]}, "run_times": {"this_property": ["r²SCAN relaxation in a fixed cell, 3 runs (8 atoms, 1,024 k-points, spin-polarised, 1 step): 8 to 11 s each on 16 vCPUs (AMD EPYC), summing to 27 s."]}}